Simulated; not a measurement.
{"formula": "BaGdZn3GaO7", "space_group": "P6_3mc", "property": "infrared spectrum", "method": {"name": "r²SCAN, from the harmonic vibrations at Γ and the Born charges, with those charges from Berry phases, and with the electronic permittivity in HSE06", "program": "dft", "known_error": "In our tests of r²SCAN on 200 measured infrared and Raman lines of 41 crystals, half of the frequencies were within 1.6% and nine in ten within 7%, soft ones worst, but no intensity was compared with a measurement; none of those tests was on a magnet."}, "notes": ["In our tests HSE06's electronic permittivity was 5% below the measured one in MnO, and 7 to 25% below PBEsol+U's in four oxides.", "By symmetry, the optical modes are 13E2, seen in Raman spectra alone; 9A1 + 12E1, seen in both Raman and infrared spectra; and 3A2 + 10B1 + 3B2, seen in neither.", "Only a few kinds of bond are examined in naming a mode's motion, so it may also stretch others.", "The lines are at their harmonic, transverse frequencies, and a negative one is imaginary. Stability away from Γ wasn't calculated. Intensities are areas, averaged over directions and for a mole of the formula as it's written. A relative one has the largest as 100, and is null where symmetry forbids the line. Brackets give the direction of the field that is absorbed. Only the main shares of the kinetic energy are given.", "The remaining notes are on the crystal's structure and ground state.", "The gap in r²SCAN is typically 20 to 30% too narrow, by our tests.", "r²SCAN can choose the wrong magnetic order, or give one to a crystal that really has none."], "caution": "Some of these results are doubtful; see the notes after them.", "values": {"infrared_active_lines": 21, "strongest_line_cm-1": null, "as_calculated_for_the_unstable_structure": {"strongest_line_cm-1": 441, "its_intensity_km_per_mol": 1306, "total_intensity_km_per_mol": 7722, "highest_polar_longitudinal_frequency_cm-1": 684, "lines": [{"frequency_cm-1": -79, "symmetry": "B2", "relative_intensity": null, "raman_active": false, "kinetic_energy": "O 89%"}, {"frequency_cm-1": -52, "symmetry": "A2", "relative_intensity": null, "raman_active": false, "kinetic_energy": "O 95%"}, {"frequency_cm-1": 15, "symmetry": "E2", "relative_intensity": null, "raman_active": true, "kinetic_energy": "Ba 72%, O 16%"}, {"frequency_cm-1": 28, "symmetry": "E1 (⊥ c)", "relative_intensity": 17, "raman_active": true, "kinetic_energy": "Ba 53%, O 35%"}, {"frequency_cm-1": 67, "symmetry": "B1", "relative_intensity": null, "raman_active": false, "kinetic_energy": "Ba 71%, Gd 23%"}, {"frequency_cm-1": 68, "symmetry": "E2", "relative_intensity": null, "raman_active": true, "kinetic_energy": "Gd 37%, Zn 22%, Ba 20%"}, {"frequency_cm-1": 84, "symmetry": "E2", "relative_intensity": null, "raman_active": true, "kinetic_energy": "O 31%, Zn 28%, Ga 27%"}, {"frequency_cm-1": 86, "symmetry": "E1 (⊥ c)", "relative_intensity": 4, "raman_active": true, "kinetic_energy": "O 57%, Ba 22%, Zn 18%"}, {"frequency_cm-1": 93, "symmetry": "A1 (∥ c)", "relative_intensity": 10, "raman_active": true, "kinetic_energy": "Ba 73%"}, {"frequency_cm-1": 104, "symmetry": "E2", "relative_intensity": null, "raman_active": true, "kinetic_energy": "Zn 75%"}, {"frequency_cm-1": 108, "symmetry": "E1 (⊥ c)", "relative_intensity": 0, "raman_active": true, "kinetic_energy": "Zn 46%, Gd 36%, O 16%"}, {"frequency_cm-1": 117, "symmetry": "A2", "relative_intensity": null, "raman_active": false, "kinetic_energy": "Zn 80%, O 20%"}, {"frequency_cm-1": 124, "symmetry": "B2", "relative_intensity": null, "raman_active": false, "kinetic_energy": "Zn 74%, O 26%"}, {"frequency_cm-1": 128, "symmetry": "B1", "relative_intensity": null, "raman_active": false, "kinetic_energy": "Gd 30%, Ga 23%, Zn 22%"}, {"frequency_cm-1": 143, "symmetry": "E1 (⊥ c)", "relative_intensity": 5, "raman_active": true, "kinetic_energy": "Zn 79%"}, {"frequency_cm-1": 150, "symmetry": "A1 (∥ c)", "relative_intensity": 0, "raman_active": true, "kinetic_energy": "Gd 61%, Ga 21%"}, {"frequency_cm-1": 153, "symmetry": "E2", "relative_intensity": null, "raman_active": true, "kinetic_energy": "O 50%, Zn 44%"}, {"frequency_cm-1": 169, "symmetry": "B1", "relative_intensity": null, "raman_active": false, "kinetic_energy": "Zn 59%, Gd 19%"}, {"frequency_cm-1": 175, "symmetry": "E2", "relative_intensity": null, "raman_active": true, "kinetic_energy": "O 56%, Zn 18%"}, {"frequency_cm-1": 182, "symmetry": "B1", "relative_intensity": null, "raman_active": false, "kinetic_energy": "Zn 38%, Ga 26%, Gd 20%"}, {"frequency_cm-1": 199, "symmetry": "E1 (⊥ c)", "relative_intensity": 68, "raman_active": true, "kinetic_energy": "O 39%, Gd 31%, Zn 25%"}, {"frequency_cm-1": 211, "symmetry": "E1 (⊥ c)", "relative_intensity": 0, "raman_active": true, "kinetic_energy": "Zn 48%, Ga 27%, O 24%"}, {"frequency_cm-1": 228, "symmetry": "A1 (∥ c)", "relative_intensity": 60, "raman_active": true, "kinetic_energy": "O 73%"}, {"frequency_cm-1": 235, "symmetry": "A1 (∥ c)", "relative_intensity": 8, "raman_active": true, "kinetic_energy": "Zn 83%"}, {"frequency_cm-1": 240, "symmetry": "E2", "relative_intensity": null, "raman_active": true, "kinetic_energy": "Zn 56%, Gd 18%, O 16%"}, {"frequency_cm-1": 263, "symmetry": "A1 (∥ c)", "relative_intensity": 6, "raman_active": true, "kinetic_energy": "Zn 54%, Ga 38%"}, {"frequency_cm-1": 270, "symmetry": "B1", "relative_intensity": null, "raman_active": false, "kinetic_energy": "Zn 67%, Ga 27%"}, {"frequency_cm-1": 275, "symmetry": "E1 (⊥ c)", "relative_intensity": 19, "raman_active": true, "kinetic_energy": "O 49%, Ga 24%, Zn 21%"}, {"frequency_cm-1": 275, "symmetry": "E2", "relative_intensity": null, "raman_active": true, "kinetic_energy": "O 49%, Ga 35%"}, {"frequency_cm-1": 318, "symmetry": "B1", "relative_intensity": null, "raman_active": false, "kinetic_energy": "O 90%"}, {"frequency_cm-1": 406, "symmetry": "E2", "relative_intensity": null, "raman_active": true, "kinetic_energy": "O 90%", "motion": "stretches Zn–O"}, {"frequency_cm-1": 415, "symmetry": "E1 (⊥ c)", "relative_intensity": 87, "raman_active": true, "kinetic_energy": "O 88%", "motion": "stretches Zn–O"}, {"frequency_cm-1": 441, "symmetry": "E2", "relative_intensity": null, "raman_active": true, "kinetic_energy": "O 89%", "motion": "stretches Zn–O"}, {"frequency_cm-1": 441, "symmetry": "E1 (⊥ c)", "relative_intensity": 69, "raman_active": true, "kinetic_energy": "O 91%", "motion": "stretches Zn–O"}, {"frequency_cm-1": 441, "symmetry": "A1 (∥ c)", "relative_intensity": 100, "raman_active": true, "kinetic_energy": "O 89%", "motion": "stretches Zn–O"}, {"frequency_cm-1": 487, "symmetry": "E2", "relative_intensity": null, "raman_active": true, "kinetic_energy": "O 88%", "motion": "stretches Zn–O"}, {"frequency_cm-1": 493, "symmetry": "E1 (⊥ c)", "relative_intensity": 47, "raman_active": true, "kinetic_energy": "O 89%", "motion": "stretches Zn–O"}, {"frequency_cm-1": 517, "symmetry": "B2", "relative_intensity": null, "raman_active": false, "kinetic_energy": "O 85%, Zn 15%", "motion": "stretches Zn–O"}, {"frequency_cm-1": 517, "symmetry": "A2", "relative_intensity": null, "raman_active": false, "kinetic_energy": "O 85%, Zn 15%", "motion": "stretches Zn–O"}, {"frequency_cm-1": 532, "symmetry": "B1", "relative_intensity": null, "raman_active": false, "kinetic_energy": "O 94%", "motion": "stretches Zn–O"}, {"frequency_cm-1": 561, "symmetry": "E2", "relative_intensity": null, "raman_active": true, "kinetic_energy": "O 94%", "motion": "stretches Zn–O"}, {"frequency_cm-1": 569, "symmetry": "E1 (⊥ c)", "relative_intensity": 30, "raman_active": true, "kinetic_energy": "O 97%", "motion": "stretches Zn–O"}, {"frequency_cm-1": 572, "symmetry": "A1 (∥ c)", "relative_intensity": 2, "raman_active": true, "kinetic_energy": "O 92%", "motion": "stretches Ga–O and Zn–O"}, {"frequency_cm-1": 577, "symmetry": "B1", "relative_intensity": null, "raman_active": false, "kinetic_energy": "O 89%", "motion": "stretches Zn–O"}, {"frequency_cm-1": 611, "symmetry": "A1 (∥ c)", "relative_intensity": 8, "raman_active": true, "kinetic_energy": "O 98%"}, {"frequency_cm-1": 614, "symmetry": "E1 (⊥ c)", "relative_intensity": 49, "raman_active": true, "kinetic_energy": "O 86%", "motion": "stretches Ga–O"}, {"frequency_cm-1": 621, "symmetry": "E2", "relative_intensity": null, "raman_active": true, "kinetic_energy": "O 90%", "motion": "stretches Ga–O"}, {"frequency_cm-1": 637, "symmetry": "B1", "relative_intensity": null, "raman_active": false, "kinetic_energy": "O 91%", "motion": "stretches Ga–O and Zn–O"}, {"frequency_cm-1": 680, "symmetry": "A1 (∥ c)", "relative_intensity": 2, "raman_active": true, "kinetic_energy": "O 98%", "motion": "stretches Ga–O"}, {"frequency_cm-1": 687, "symmetry": "B1", "relative_intensity": null, "raman_active": false, "kinetic_energy": "O 98%", "motion": "stretches Ga–O"}]}}, "structure": {"cell": {"a": 6.367, "c": 10.38}, "sites": [["Ba", "2b", "1/3", "2/3", 0], ["Gd", "2b", "1/3", "2/3", 0.3469], ["Zn", "6c", 0.1701, 0.8299, 0.6614], ["Ga", "2a", 0, 0, 0.4113], ["O", "2a", 0, 0, 0.2311], ["O", "6c", 0.1573, 0.8427, 0.4704], ["O", "6c", 0.4935, 0.5065, 0.2089]], "relaxed_in": "r²SCAN", "starting_structure": "a calculated one from the Open Quantum Materials Database"}, "ground_state": {"method": "r²SCAN", "program": "dft", "energy_above_hull_meV_per_atom": 0, "magnetic_order": "ferromagnetic", "kind_of_order_is_decided_in_this_method": false}, "notes_on_the_results": {"notes": ["The second strongest line, at 415 cm⁻¹, is 87% as strong as the strongest, so a small error could make them change places. No line or strength counts as a value, since the structure is unstable.", "The Born charges, as means over directions and each element's atoms, are 2.70 for Ba, 3.99 for Gd, 2.02 for Zn, 2.71 for Ga and −2.21 for O. A line's dipole needn't follow from the mean Born charges, since their principal values run from −2.74 to −1.67 for O.", "An imaginary frequency means that in r²SCAN the crystal would distort along that vibration. Moving the atoms along the vibration at 79i cm⁻¹ would lower the space group to P31c.", "The polar mode at 28 cm⁻¹ is so soft that a small error in the forces would move it far.", "The remaining notes are on the crystal's structure and ground state.", "The magnetic order is undecided, since the lowest states are too close to rank with confidence.", "The gap depends on the order: in r²SCAN and on the same k-points, another state, with opposed spins and no net moment, has a gap that is 0.06 eV wider."]}, "run_times": {"this_property": ["r²SCAN finite-difference Γ-point phonons with their ground state (26 atoms, 75 k-points, spin-polarised): 8.4 min on 16 vCPUs (AMD EPYC).", "r²SCAN single point with Berry-phase polarisation (26 atoms, 75 k-points, spin-polarised): 34 s on 4 vCPUs (AMD EPYC).", "r²SCAN single point with Berry-phase polarisation, 20 runs (26 atoms, 75 k-points, spin-polarised): 18 to 42 s each on 16 vCPUs (AMD EPYC), summing to 9.9 min.", "HSE06 single point (26 atoms, 18 k-points, spin-polarised): 59 s on 16 vCPUs (AMD EPYC).", "HSE06 DFPT permittivity and Born charges with their ground state (26 atoms, 18 k-points, further k-points of its own for the field's response, spin-polarised): 7.3 min on 32 vCPUs (AMD EPYC).", "Together these used 9.1 vCPU-hours."]}}